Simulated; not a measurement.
{"formula": "Bi2O2S", "space_group": "Pnnm", "property": "Bader charges", "method": {"name": "r²SCAN, with Bader's analysis of the density", "program": "our DFT code", "known_error": "In our tests on over 100 crystals, our DFT code's and VASP's mean charges of an element differed by 0.01 e in the median, and by about 0.3 e at most, in perchlorates, where our DFT code's match a calculation with all the electrons."}, "notes": ["A Bader charge is not an oxidation state: in a salt it's usually smaller, and in an alloy it also counts how the atoms share the space.", "Our own script averages the atoms' charges, and gives any maximum of the density on a bond between two like atoms of a non-metal or metalloid to those atoms.", "The values leave out spin–orbit coupling.", "The remaining notes are on the crystal's structure and ground state.", "Without spin–orbit coupling, the gap in r²SCAN of a compound of Pb, Bi or Po can be far wider than the real one, as it is in PbTe and Bi₂Te₃.", "With spin–orbit coupling a gap in r²SCAN is usually too narrow, so it needn't be nearer the real one than the gap without."], "structure": {"cell": {"a": 3.92, "b": 11.965, "c": 3.849}, "sites": [["Bi", "4g", 0.1111, 0.3556, 0], ["O", "4g", 0.4232, 0.7486, 0], ["S", "2a", 0, 0, 0]], "relaxed_in": "r²SCAN", "starting_structure": "a calculated one from the Materials Project"}, "values": {"mean_charges_e": {"Bi": 1.81, "O": -1.24, "S": -1.14}, "mean_basin_volumes_Å3": {"Bi": 18.8, "O": 12.4, "S": 27.8}}, "ground_state": {"method": "r²SCAN", "program": "our DFT code", "energy_above_hull_meV_per_atom": 0, "magnetic_order": "none"}, "run_times": {"this_property": ["Our DFT code, r²SCAN single point with Bader charges (10 atoms, 196 k-points): 14 s on 4 vCPUs (Intel Xeon)."]}}